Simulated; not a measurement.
{"formula": "Ti5Mn4Ru", "space_group": "P4/mmm", "property": "magnetocrystalline anisotropy and orbital moments", "method": {"name": "r²SCAN with spin–orbit coupling, in the projected form, by second variation, summed by tetrahedra", "program": "dft", "known_error": "On 20 ferromagnetic metals in our tests, given their measured structures and orders, it had the measured easy direction for 16 and the anisotropy constant within a factor of two for 10, but another order can reverse its sign. r²SCAN has no unique form for spins that can tilt. On 60 random magnets with small cells, in the DFT code but with smearing, older PAW data and coarser k-meshes, the spin–orbit part in its multicollinear form, which we trust less, differed from the projected form's by a median of 21%, and had the other sign for 6. In the projected form, second variation came within 10% of self-consistent runs for 56 of the 58 of those that had both."}, "notes": ["The anisotropy is for 0 K, and includes the dipolar energy. We haven't tested the orbital moments against measurements.", "An element's sites are numbered as they come in the structure.", "The remaining notes are on the crystal's structure and ground state.", "r²SCAN can give a metal moments that are too large, or that the real one lacks, and can choose the wrong order."], "caution": "The crystal's structure or ground state is in some doubt; see the notes after the results.", "values": {"anisotropy_constant_MJ_per_m3": -0.11, "anisotropy_energy_meV_per_magnetic_atom": -0.024, "easy_plane_at_right_angles_to": "c", "direction_is_clear_of_the_k_point_error": true, "field_that_turns_it_out_of_the_plane_T": 0.94, "spin_magnetisation_T": 0.3, "orbital_moments_μB": {"spins along c": {"Ti1": -0.009, "Ti2": -0.011, "Ti3": -0.007, "Mn1": 0.009, "Mn2": 0.011, "Ru": 0.011}, "spins along a": {"Ti1": -0.009, "Ti2": -0.011, "Ti3": -0.009, "Mn1": 0.009, "Mn2": 0.013, "Ru": 0.01}}}, "structure": {"cell": {"a": 3.033, "c": 15.149}, "sites": [["Ti", "1a", 0, 0, 0], ["Ti", "2g", 0, 0, 0.201], ["Ti", "2g", 0, 0, 0.3985], ["Mn", "2h", 0.5, 0.5, 0.1003], ["Mn", "2h", 0.5, 0.5, 0.2982], ["Ru", "1d", 0.5, 0.5, 0.5]], "relaxed_in": "r²SCAN", "starting_structure": "a calculated one from the Alexandria database"}, "ground_state": {"method": "r²SCAN", "program": "dft", "energy_above_hull_meV_per_atom": 2, "magnetic_order": "ferrimagnetic", "kind_of_order_is_decided_in_this_method": false}, "notes_on_the_results": {"notes": ["Spin–orbit coupling is added to the collinear state by second variation. In r²SCAN the spin moments within atomic spheres are Ti1 −0.88, Ti2 −0.84, Ti3 −0.50, Mn1 2.26, Mn2 1.91, Ru 0.16 μB. The magnetic atoms are taken to be those of Mn1 and Mn2.", "The spins lie in the plane at right angles to c. Along c they cost 0.0240 meV per magnetic atom more, so K = −0.110 MJ/m³, to within about 0.008 from the k-points and how they are summed.", "In meV per magnetic atom, the energy along a less that along c is made of −0.0185 from spin–orbit coupling in second variation with smearing, −0.0010 from removing the smearing and −0.0045 from the dipolar fields between the atoms (without a sample's shape). Half the change in each element's spin–orbit energy is Ti −0.0028, Mn −0.0067, Ru −0.0093. That splits what two elements cause together equally between them, and would add up to the first part if second order were exact.", "Orbital moments are means over a site's atoms, projected on orthogonalised (Löwdin) atomic orbitals, in second variation, and positive where parallel to the atom's spin.", "As a magnet it has no easy axis, and so no magnetic hardness.", "The dipolar part is summed over the spin density of the run without spin–orbit coupling. It leaves out each atom's field on itself, taking an atom to be all the points that lie nearest to it. With touching spheres as the atoms, it would be −0.0040 meV per magnetic atom, in place of −0.0045.", "In its projected form, r²SCAN sees the spin density only along the direction that is being tested, so a tilt of the spins away from that direction has no exchange field.", "The finest k-mesh has 2,304 points. The directions' energies are summed on it by tetrahedra, which have no smearing but converge more slowly with the k-mesh. The density, the spin and orbital moments and the elements' shares have a Gaussian smearing of 0.1 eV. The PAW data and the cutoff, of 528 eV, are the defaults of the DFT code.", "The remaining notes are on the crystal's structure and ground state.", "The magnetic order is undecided, since the lowest states are too close to rank with confidence."]}, "run_times": {"this_property": ["r²SCAN single point (10 atoms, 288 k-points, spin-polarised): 20 s on 4 vCPUs (Intel Xeon).", "NumPy and SciPy, dipolar sum over the spin density: 5 s on 4 vCPUs (Intel Xeon).", "r²SCAN single point with force-theorem magnetic anisotropy, continued from the converged state (10 atoms, 288 k-points, 2,304-point k-mesh for the non-self-consistent bands, spin-polarised): 2.8 min on 4 vCPUs (Intel Xeon).", "Together these used 13 vCPU-minutes."]}}